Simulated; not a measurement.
{"formula": "TaCl4", "space_group": "C2/m", "property": "Seebeck coefficient against doping and temperature", "of": {"carriers": "electrons"}, "method": {"name": "Boltzmann equation at a constant relaxation time, on HSE06's bands with spin–orbit coupling, as our own script fitted them to its levels and r²SCAN's", "program": "The DFT code and BoltzTraP2 26.3.1", "known_error": "In our only tests with gaps over 1 eV in r²SCAN, on three oxides and TiCoSb, whose gaps reach 2.2 eV, it fell short of all 14 measured coefficients, typically by a third."}, "notes": ["BoltzTraP2 interpolated the bands from 109 k-points that symmetry leaves distinct, and misses further points near the edges by about 1 meV.", "Each mass is that of one parabolic band with as many electrons and the same conductivity or Seebeck coefficient.", "The values without an axis are for grains of all orientations side by side. In so low a symmetry the axes are the conductivity's principal ones, which are found anew at each doping and temperature.", "While one sign of carrier conducts, the coefficient depends on how the relaxation time changes with energy, and not on its length. The second set of values has scattering in proportion to the density of states, which in doped crystals missed measurements by more, nearly always falling short, and sometimes had the wrong sign.", "The highest power factor is sought among the dopings of 10¹⁷ to 10²¹ per cm³ that give the coefficient the carriers' own sign, and leave the Fermi level within 0.5 eV of the gap.", "Doping only moves the Fermi level in the static crystal's bands, which is crude at 10²¹ per cm³. Phonon drag and polarons are left out, and whether the crystal can be so doped or so heated isn't calculated.", "The remaining notes are on the crystal's structure and ground state.", "The gap of a halide in r²SCAN+rVV10 is typically 25 to 35% too narrow, by our tests."], "caution": "The crystal's structure or ground state is in some doubt; see the notes after the results.", "structure": {"cell": {"a": 11.755, "b": 6.752, "c": 8.177, "beta": 131.78}, "sites": [["Ta", "4g", 0, 0.2185, 0], ["Cl", "4i", 0.2172, 0, 0.1814], ["Cl", "4i", 0.3116, 0, 0.8423], ["Cl", "8j", 0.0299, 0.2446, 0.3078]], "relaxed_in": "r²SCAN+rVV10", "starting_structure": "a measured one from the Crystallography Open Database"}, "values": {"net_doping_per_cm3": [1e+18, 1e+19, 1e+20, 1e+21], "seebeck_coefficient_microvolt_per_K": {"300 K": [-626, -428, -236, -77], "600 K": [-706, -508, -310, -122], "900 K": [-739, -540, -342, -144]}, "seebeck_coefficient_with_scattering_by_density_of_states_microvolt_per_K": {"300 K": [-566, -369, -181, -42], "600 K": [-654, -456, -261, -82], "900 K": [-701, -502, -305, -115]}, "seebeck_coefficient_by_axis_microvolt_per_K": {"best conducting": {"300 K": [-629, -431, -240, -78], "600 K": [-708, -510, -313, -123], "900 K": [-740, -542, -344, -145]}, "second": {"300 K": [-620, -422, -230, -71], "600 K": [-696, -498, -301, -110], "900 K": [-728, -529, -331, -131]}, "third": {"300 K": [-631, -433, -238, -86], "600 K": [-721, -523, -327, -148], "900 K": [-761, -563, -365, -171]}}, "conductivity_over_relaxation_time_1e18_per_ohm_m_s": {"300 K": [0.012, 0.12, 1.1, 9.5], "600 K": [0.0094, 0.094, 0.92, 7.8], "900 K": [0.0074, 0.074, 0.73, 6.3]}, "conductivity_over_relaxation_time_by_axis_1e18_per_ohm_m_s": {"best conducting": {"300 K": [0.017, 0.17, 1.7, 15], "600 K": [0.014, 0.14, 1.4, 12], "900 K": [0.011, 0.11, 1.1, 9.7]}, "second": {"300 K": [0.013, 0.13, 1.3, 10], "600 K": [0.01, 0.1, 1.0, 8.1], "900 K": [0.0077, 0.077, 0.76, 6.2]}, "third": {"300 K": [0.0042, 0.042, 0.41, 3.3], "600 K": [0.0036, 0.036, 0.36, 3.2], "900 K": [0.0031, 0.031, 0.31, 2.8]}}, "fermi_level_above_the_conduction_band_bottom_eV": {"300 K": [-0.12, -0.06, 0.0, 0.11], "600 K": [-0.31, -0.19, -0.07, 0.09], "900 K": [-0.51, -0.34, -0.15, 0.05]}, "conductivity_mass_in_electron_masses": {"300 K": [2.4, 2.4, 2.5, 3.0], "600 K": [3.0, 3.0, 3.1, 3.6], "900 K": [3.8, 3.8, 3.9, 4.5]}, "seebeck_mass_in_electron_masses": {"300 K": [2.8, 2.8, 2.8, 2.7], "600 K": [2.6, 2.6, 2.6, 2.3], "900 K": [2.2, 2.2, 2.2, 1.9]}, "highest_power_factor_over_relaxation_time_1e10_W_per_m_K2_s": {"300 K": 7.7, "600 K": 13, "900 K": 14}, "doping_at_that_power_factor_per_cm3": {"300 K": 3e+20, "600 K": 5e+20, "900 K": 6e+20}, "seebeck_coefficient_at_that_power_factor_microvolt_per_K": {"300 K": -147, "600 K": -177, "900 K": -191}, "gap_of_these_bands_eV": 2.09}, "ground_state": {"method": "r²SCAN+rVV10", "program": "dft", "energy_above_hull_meV_per_atom": 8, "magnetic_order": "none"}, "notes_on_the_results": {"notes": ["The bands are r²SCAN's, corrected by a fit to HSE06's own levels at 41 k-points. Near the edges the fit misses a point that is left out of it by about 1 meV, on average.", "The bands have a gap of 2.09 eV, against a gap of 1.37 eV in r²SCAN with spin–orbit coupling.", "Within 0.3 eV of their bottom, the conduction bands have minima at Γ (one valley).", "The remaining notes are on the crystal's structure and ground state.", "Learned potentials relaxed some other structures of this formula and put them higher, and DFT didn't calculate them, so one may still be lower."]}, "run_times": {"this_property": ["r²SCAN single point, 2 runs (10 atoms): 6 s (45 k-points) and 14 s (180 k-points) on 4 vCPUs (AMD EPYC).", "r²SCAN single point with band energies, 2 runs (10 atoms, 45 k-points): 10 s (bands at 20 k-points) and 18 s (bands at 69 k-points) on 4 vCPUs (AMD EPYC).", "r²SCAN+SOC single point with band energies, 4 runs (10 atoms, 45 k-points): from 5 s (bands at 4 k-points) to 28 s (bands at 94 k-points) on 16 vCPUs, summing to 50 s.", "Gaussian-process model of a hybrid's correction to the bands, 3 runs: 1 to 2 s each on 4 vCPUs (AMD EPYC), summing to 5 s.", "HSE06+SOC single point with band energies, 2 runs (10 atoms, 3×3×3 k-mesh, light settings): 99 s (bands at 13 k-points) and 2.5 min (bands at 18 k-points) on 16 vCPUs (Intel Xeon).", "BoltzTraP2, band interpolation and Boltzmann transport (10 atoms, 4 bands, 109 irreducible k-points): 4 s on 4 vCPUs (AMD EPYC).", "BoltzTraP2, band interpolation and search for valleys (10 atoms, 4 bands, 109 irreducible k-points): 3 s on 4 vCPUs (AMD EPYC).", "Together these used 84 vCPU-minutes."]}}